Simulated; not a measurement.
{"material": "amorphous Mg₀.₆Al₀.₄O₁.₂ on 4H-SiC", "family": "amorphous insulators on GaN and silicon carbide", "design": {"channel": "4H-SiC", "host": "Mg", "guest": "Al", "share": 0.4, "nitrogen": 0}, "what": "one cell of amorphous Mg₀.₆Al₀.₄O₁.₂", "formula": "Al24Mg36O72", "method": "Quenched from the melt with the learned potential PET-MAD, which also gave the vibrations, and relaxed with its cell in r²SCAN (our DFT code). The gap with vibrations is from one snapshot, so its difference from the gap at rest is noisy. A gap is at Γ. It passes over one filled level for every 20 anions, and up to as many empty ones that are spread over fewer than ten atoms. The optical permittivity is from r²SCAN in VASP.", "check_against_measurements": {"summary": "Barriers for holes were compared with 18 photoemission values from three groups, mostly of simple oxides on GaN. A change of insulator within one group's values was 0.63 eV off, against 1.03 eV for predicting no change, but among the metal oxides alone it was hardly better than predicting no change. Barriers for electrons failed the same check (1.6 eV off, no better than no change), and oxynitrides, the interface's own dipole and the other properties are unchecked.", "properties": {"barrier for holes": {"bar": "missed, with an error in a change of 0.63 eV, where 0.5 was allowed and predicting no change gives 1.03", "least_change_taken_as_resolved": "0.65 eV"}}, "failed": {"barrier for electrons": "an error in a change of 1.63 eV, against a bar of 0.50 and 1.60 for predicting no change"}}, "known_limit": "Against 12 measured cases on GaN and SiC, ten of this method's conduction edges were within about 0.8 eV, as often high as low. MgO's was about 3 eV too low, and that of an oxide of Al and Ti 1.5 eV too high. So a change in the barrier for electrons between insulators was no better than predicting none.", "caveats": ["By our own rule, a cell is partly crystallised if its cations' strongest Bragg peak is over half a perfect crystal's. Glassy ones have 0.15 to 0.4 of it, and some lie between.", "The hybrid's gaps of these glasses can miss those of real films by about 2 eV either way. Silica's is 9.9 eV against a measured 8.9 (Afanas'ev and Stesmans, 2000), and MgO's barriers on GaN are 2.3 eV for holes and 0.1 for electrons, against a measured 1.2 and 2.8 (Supardan and colleagues, 2019)."], "quench_ps": 14.4, "partly_crystallised": false, "density_g_cm3": 2.884, "optical_permittivity_zz": 2.763, "gap_ev": {"r2scan": 3.668, "hse06": 4.655, "dielectric_dependent_pbe0": 6.46, "dielectric_dependent_pbe0_with_vibrations": 6.039}, "cations": {"Al": {"anions_around": 4.125, "median_bond_angstrom": 1.763}, "Mg": {"anions_around": 4.5, "median_bond_angstrom": 2.038}}, "largest_force_left_ev_angstrom": 0.034, "structure_from_learned_potential": {"lattice_angstrom": [[11.581, 0.0, 0.0], [0.0, 11.581, 0.0], [0.0, 0.0, 11.581]], "sites_fractional": [["O", 0.3162, 0.6963, 0.9304], ["O", 0.5829, 0.7394, 0.8279], ["O", 0.8486, 0.4544, 0.0153], ["Al", 0.2572, 0.378, 0.5252], ["Al", 0.5199, 0.7706, 0.6962], ["Mg", 0.8071, 0.29, 0.9893], ["O", 0.0186, 0.0198, 0.1763], ["O", 0.5767, 0.8225, 0.3163], ["Al", 0.7019, 0.9026, 0.3544], ["O", 0.6739, 0.4301, 0.5826], ["Al", 0.0626, 0.885, 0.6926], ["Mg", 0.6628, 0.1707, 0.3319], ["O", 0.6929, 0.1688, 0.0039], ["Al", 0.1828, 0.3561, 0.9119], ["Mg", 0.9468, 0.764, 0.4619], ["O", 0.293, 0.9244, 0.0031], ["Mg", 0.2036, 0.3011, 0.2205], ["Mg", 0.0816, 0.5301, 0.7282], ["O", 0.2116, 0.0416, 0.3887], ["Al", 0.7231, 0.8025, 0.5937], ["Mg", 0.9098, 0.0861, 0.619], ["Mg", 0.4753, 0.7573, 0.9576], ["O", 0.7558, 0.1343, 0.6622], ["Mg", 0.4052, 0.623, 0.4997], ["O", 0.541, 0.4944, 0.7723], ["O", 0.793, 0.7289, 0.0096], ["Al", 0.3182, 0.1203, 0.4746], ["O", 0.3816, 0.956, 0.2238], ["O", 0.3771, 0.8013, 0.7214], ["O", 0.1275, 0.4347, 0.5833], ["O", 0.7892, 0.8323, 0.7295], ["O", 0.3585, 0.7821, 0.4623], ["O", 0.1959, 0.6055, 0.3371], ["O", 0.5873, 0.8692, 0.5965], ["O", 0.7886, 0.8309, 0.4598], ["Mg", 0.5983, 0.0598, 0.6243], ["O", 0.7717, 0.4503, 0.3329], ["Mg", 0.4436, 0.4544, 0.0757], ["Mg", 0.0127, 0.4504, 0.059], ["Mg", 0.5419, 0.907, 0.1619], ["Mg", 0.4831, 0.8954, 0.4471], ["O", 0.7606, 0.6433, 0.6274], ["Al", 0.8632, 0.566, 0.2938], ["Mg", 0.1082, 0.141, 0.7702], ["O", 0.2969, 0.4604, 0.9218], ["O", 0.057, 0.419, 0.8574], ["O", 0.1594, 0.8334, 0.8003], ["O", 0.8117, 0.1764, 0.2586], ["O", 0.0408, 0.2401, 0.2433], ["Al", 0.6294, 0.5532, 0.6643], ["O", 0.6374, 0.0265, 0.4152], ["Mg", 0.2256, 0.7686, 0.3686], ["Mg", 0.7636, 0.3036, 0.6695], ["O", 0.0799, 0.8385, 0.4017], ["Mg", 0.3233, 0.9428, 0.658], ["Mg", 0.5228, 0.6735, 0.2425], ["O", 0.3036, 0.5578, 0.1383], ["O", 0.1892, 0.8083, 0.1913], ["Mg", 0.5844, 0.346, 0.8318], ["O", 0.352, 0.0347, 0.7992], ["O", 0.5537, 0.1898, 0.1966], ["Al", 0.1659, 0.9173, 0.9279], ["O", 0.9892, 0.7675, 0.63], ["O", 0.9325, 0.1714, 0.0201], ["Al", 0.0039, 0.3433, 0.5887], ["O", 0.954, 0.3616, 0.4483], ["O", 0.1321, 0.3209, 0.0542], ["O", 0.7549, 0.9146, 0.2051], ["Mg", 0.7011, 0.8539, 0.8885], ["Al", 0.0625, 0.168, 0.1055], ["O", 0.1237, 0.0638, 0.9263], ["O", 0.2225, 0.1384, 0.1396], ["Al", 0.3224, 0.8497, 0.1303], ["Mg", 0.9556, 0.1054, 0.3124], ["O", 0.4432, 0.7608, 0.1256], ["Mg", 0.726, 0.0976, 0.8416], ["O", 0.0147, 0.2133, 0.6554], ["Mg", 0.729, 0.5674, 0.0716], ["O", 0.5327, 0.6506, 0.6025], ["Mg", 0.8253, 0.4859, 0.5104], ["O", 0.523, 0.2487, 0.6941], ["Al", 0.0546, 0.8769, 0.1523], ["Al", 0.2685, 0.7269, 0.7901], ["Al", 0.4813, 0.0094, 0.89], ["O", 0.2859, 0.2328, 0.5683], ["O", 0.5794, 0.5355, 0.1496], ["O", 0.9418, 0.6223, 0.8161], ["O", 0.9883, 0.5005, 0.2287], ["Mg", 0.8866, 0.451, 0.8364], ["O", 0.4158, 0.0309, 0.5449], ["O", 0.4485, 0.1257, 0.9824], ["O", 0.9689, 0.0429, 0.466], ["Al", 0.3136, 0.5072, 0.2859], ["Mg", 0.2831, 0.1165, 0.9666], ["O", 0.374, 0.3681, 0.2093], ["Al", 0.4586, 0.2682, 0.2818], ["Mg", 0.8971, 0.3273, 0.2933], ["O", 0.0967, 0.6027, 0.0295], ["O", 0.9292, 0.6027, 0.4266], ["Mg", 0.5213, 0.3529, 0.5591], ["Mg", 0.7991, 0.0708, 0.101], ["O", 0.2292, 0.3942, 0.3731], ["Mg", 0.3717, 0.4989, 0.7529], ["O", 0.533, 0.3461, 0.9895], ["O", 0.5546, 0.3133, 0.3898], ["O", 0.2402, 0.2416, 0.8321], ["O", 0.5922, 0.0127, 0.7896], ["O", 0.3607, 0.1722, 0.338], ["O", 0.765, 0.6571, 0.2252], ["O", 0.4489, 0.5568, 0.3477], ["O", 0.0421, 0.8615, 0.9967], ["Al", 0.555, 0.2095, 0.0459], ["Al", 0.2868, 0.0661, 0.2544], ["Al", 0.8751, 0.7081, 0.7148], ["O", 0.2336, 0.5992, 0.7277], ["Mg", 0.0735, 0.4911, 0.4006], ["O", 0.9874, 0.0008, 0.752], ["O", 0.8007, 0.9793, 0.9466], ["Mg", 0.9656, 0.7034, 0.9683], ["O", 0.7565, 0.3294, 0.832], ["O", 0.3777, 0.4558, 0.5753], ["O", 0.9004, 0.4297, 0.6616], ["O", 0.5474, 0.9095, 0.9892], ["O", 0.9622, 0.762, 0.1848], ["Al", 0.8134, 0.7808, 0.1521], ["Al", 0.1001, 0.9716, 0.4641], ["O", 0.1623, 0.9589, 0.6032], ["Mg", 0.3682, 0.1916, 0.7268], ["Al", 0.2462, 0.5823, 0.0019], ["Mg", 0.0996, 0.6429, 0.1981], ["Mg", 0.9567, 0.0159, 0.9242], ["Mg", 0.6047, 0.4619, 0.308]]}, "structure_after_r2scan": {"lattice_angstrom": [[11.526, 0.144, -0.045], [0.144, 11.93, -0.044], [-0.045, -0.044, 11.202]], "sites_fractional": [["O", 0.32, 0.6907, 0.9291], ["O", 0.5928, 0.7361, 0.8194], ["O", 0.8508, 0.4524, 0.0198], ["Al", 0.2559, 0.3756, 0.5285], ["Al", 0.5165, 0.7687, 0.69], ["Mg", 0.811, 0.2884, 0.9901], ["O", 0.0257, 0.0145, 0.1913], ["O", 0.5784, 0.8266, 0.3157], ["Al", 0.7018, 0.9053, 0.3546], ["O", 0.6683, 0.4382, 0.5837], ["Al", 0.0599, 0.8837, 0.6904], ["Mg", 0.6648, 0.1709, 0.3366], ["O", 0.6916, 0.174, 0.9964], ["Al", 0.1877, 0.3594, 0.9138], ["Mg", 0.9506, 0.7644, 0.4445], ["O", 0.2924, 0.9183, 0.0052], ["Mg", 0.1991, 0.2998, 0.2194], ["Mg", 0.0917, 0.535, 0.7326], ["O", 0.2113, 0.0492, 0.3895], ["Al", 0.7249, 0.7994, 0.5897], ["Mg", 0.9093, 0.0918, 0.6214], ["Mg", 0.4784, 0.755, 0.9488], ["O", 0.7519, 0.1408, 0.6581], ["Mg", 0.3887, 0.6206, 0.5025], ["O", 0.5454, 0.5046, 0.7876], ["O", 0.7979, 0.7301, 0.0057], ["Al", 0.3195, 0.124, 0.4753], ["O", 0.3798, 0.9502, 0.2306], ["O", 0.38, 0.8127, 0.7355], ["O", 0.1263, 0.4315, 0.5908], ["O", 0.7969, 0.83, 0.7261], ["O", 0.3536, 0.7819, 0.4706], ["O", 0.1999, 0.604, 0.3526], ["O", 0.5853, 0.8586, 0.5866], ["O", 0.7927, 0.8306, 0.4552], ["Mg", 0.6043, 0.0479, 0.604], ["O", 0.7735, 0.4555, 0.3286], ["Mg", 0.4436, 0.4558, 0.0751], ["Mg", 0.0183, 0.4572, 0.0548], ["Mg", 0.543, 0.9038, 0.156], ["Mg", 0.4713, 0.8893, 0.4382], ["O", 0.757, 0.6454, 0.624], ["Al", 0.865, 0.5681, 0.2917], ["Mg", 0.103, 0.142, 0.782], ["O", 0.2972, 0.4644, 0.9094], ["O", 0.0591, 0.4212, 0.8562], ["O", 0.1508, 0.8311, 0.8084], ["O", 0.8094, 0.1819, 0.2564], ["O", 0.0389, 0.2353, 0.2369], ["Al", 0.6268, 0.5596, 0.6708], ["O", 0.6467, 0.0297, 0.4208], ["Mg", 0.2229, 0.7651, 0.3726], ["Mg", 0.7591, 0.3072, 0.669], ["O", 0.0761, 0.8526, 0.3748], ["Mg", 0.3245, 0.9449, 0.6543], ["Mg", 0.5313, 0.6721, 0.244], ["O", 0.2982, 0.557, 0.1409], ["O", 0.1954, 0.7945, 0.1927], ["Mg", 0.5846, 0.3549, 0.8379], ["O", 0.3469, 0.0401, 0.7957], ["O", 0.5544, 0.183, 0.1979], ["Al", 0.1572, 0.9123, 0.9426], ["O", 0.9932, 0.7685, 0.6201], ["O", 0.9316, 0.1626, 0.0194], ["Al", 0.0032, 0.3432, 0.5933], ["O", 0.9581, 0.3609, 0.4457], ["O", 0.1468, 0.3463, 0.0618], ["O", 0.7545, 0.9137, 0.2018], ["Mg", 0.7049, 0.8509, 0.8847], ["Al", 0.0619, 0.1438, 0.1076], ["O", 0.1182, 0.0577, 0.9393], ["O", 0.223, 0.1383, 0.1355], ["Al", 0.3249, 0.8427, 0.1333], ["Mg", 0.9532, 0.1141, 0.3164], ["O", 0.4506, 0.76, 0.1239], ["Mg", 0.7173, 0.0962, 0.835], ["O", 0.0123, 0.2151, 0.6609], ["Mg", 0.7297, 0.5684, 0.0677], ["O", 0.5182, 0.6445, 0.6061], ["Mg", 0.8219, 0.4878, 0.5103], ["O", 0.5174, 0.2656, 0.7035], ["Al", 0.0547, 0.8691, 0.1882], ["Al", 0.2679, 0.7334, 0.7891], ["Al", 0.4801, 0.005, 0.8814], ["O", 0.2873, 0.2343, 0.5714], ["O", 0.5805, 0.5346, 0.1447], ["O", 0.9476, 0.622, 0.8102], ["O", 0.9944, 0.5053, 0.2288], ["Mg", 0.887, 0.4524, 0.8352], ["O", 0.4174, 0.0284, 0.538], ["O", 0.4505, 0.1154, 0.9831], ["O", 0.9685, 0.0445, 0.4681], ["Al", 0.3162, 0.5032, 0.2898], ["Mg", 0.2833, 0.1086, 0.9641], ["O", 0.3819, 0.3724, 0.2145], ["Al", 0.4605, 0.2663, 0.2826], ["Mg", 0.898, 0.3305, 0.2866], ["O", 0.0974, 0.6072, 0.0227], ["O", 0.9289, 0.6028, 0.431], ["Mg", 0.5202, 0.359, 0.5619], ["Mg", 0.7913, 0.0728, 0.0983], ["O", 0.2269, 0.3943, 0.3724], ["Mg", 0.377, 0.5091, 0.7516], ["O", 0.5194, 0.3376, 0.9922], ["O", 0.559, 0.3109, 0.3922], ["O", 0.2353, 0.2363, 0.8428], ["O", 0.5874, 0.0134, 0.775], ["O", 0.361, 0.1737, 0.3351], ["O", 0.761, 0.6584, 0.2241], ["O", 0.4512, 0.5579, 0.3499], ["O", 0.035, 0.8614, 0.0148], ["Al", 0.5513, 0.2052, 0.043], ["Al", 0.2896, 0.0665, 0.2522], ["Al", 0.8811, 0.7061, 0.7056], ["O", 0.2388, 0.6126, 0.7131], ["Mg", 0.0724, 0.4906, 0.4045], ["O", 0.9882, 0.0014, 0.7509], ["O", 0.7926, 0.9805, 0.9433], ["Mg", 0.9701, 0.7092, 0.9651], ["O", 0.7562, 0.3389, 0.8348], ["O", 0.374, 0.4541, 0.5762], ["O", 0.8928, 0.4257, 0.6599], ["O", 0.5471, 0.9039, 0.9791], ["O", 0.9602, 0.7553, 0.2027], ["Al", 0.8141, 0.7788, 0.154], ["Al", 0.1004, 0.9752, 0.4572], ["O", 0.1626, 0.9443, 0.5969], ["Mg", 0.3704, 0.1976, 0.7356], ["Al", 0.2469, 0.5817, 0.9973], ["Mg", 0.1111, 0.6354, 0.1977], ["Mg", 0.9499, 0.0088, 0.9256], ["Mg", 0.6029, 0.4587, 0.3078]]}, "run_times": ["r²SCAN and HSE06 on the channel's crystal in our DFT code (8 atoms): 8 s on 16 vCPUs (Intel Xeon).", "melt, quench and vibrations of the glass with PET-MAD, 6 runs (132 atoms): 1,480 to 3,333 s each on 4 vCPUs (AMD EPYC, Intel Xeon).", "r²SCAN relaxation of the glass in our DFT code, 6 runs (132 atoms): 103 to 296 s each on 16 vCPUs (AMD EPYC).", "levels of the glass in our DFT code, once with HSE06 and twice with dielectric-dependent PBE0, 6 runs (132 atoms): 271 to 443 s each on 16 vCPUs (AMD EPYC).", "melt and quench of the insulator on the channel with PET-MAD, 10 runs (301 atoms): 919 to 1,281 s each on 16 vCPUs (AMD EPYC, Intel Xeon).", "r²SCAN relaxation of the stack in our DFT code, 10 runs (397 atoms): 138 to 260 s each on 16 vCPUs (AMD EPYC, Intel Xeon)."]}